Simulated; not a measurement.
{"reaction": "[TaO(OH)₄(H₂O)]⁻ + H₂O₂ ⇌ [Ta(O₂)(OH)₄(H₂O)]⁻ + H₂O", "what": "Exchange of hydroxide, oxide or water for H₂O₂, to give Ta(V) with 1 × peroxide, at a net charge of −1", "ligand": {"name": "peroxide", "as_a_neutral_molecule": "H₂O₂", "SMILES_without_its_movable_protons,_and_with_its_donors_numbered": "[O-:1][O-:2]"}, "about": "An equilibrium in water at 25 °C and infinite dilution, of the sort that decides what wet etches, cleans and polishes dissolve and keep in solution. A complex here has one central atom, and is given in its lowest form found, with whatever number of bound waters that has. Ions and ligands are crossed to fill series, so many of these species would really precipitate, polymerise or react further, or form too slowly to be seen, and none of that is considered.", "series": ["Exchange of hydroxide, oxide or water for H₂O₂, to give M(V) with 1 × peroxide, at a net charge of −1", "Exchange of hydroxide, oxide or water for L, with a charge of 0, to give Ta(V) with 1 × L, at a net charge of −1", "Exchange of hydroxide, oxide or water for H₂O₂, to give Ta(V) with n × peroxide, at a net charge of −1", "Exchange of hydroxide, oxide or water for H₂O₂, to give Ta(V) with 1 × peroxide, at a net charge of q"], "method": {"solvent": "There are two models of the water, both inside a continuum. The fuller one gives each solute 12 explicit outer waters, beyond any that are bound to its centre. The other has no outer waters. The continuum has no hydrogen bonds, and hydrates small or highly charged ions too weakly, so without outer waters a reaction that neutralises charge is often too favourable by many powers of ten.", "structures": "The learned potential OrbMol-v2, with a cheap continuum and corrections from DFT, searched the number of bound waters, the donors, the protons' places, the shape and the conformation. The lowest forms were then relaxed in B3LYP-D4 by PySCF, in C-PCM water with SMD's radii, with def2-SVP on H to F, def2-TZVP on heavier atoms (less the main groups' f functions), and diffuse functions on N, chalcogens and halogens. They were ranked by their free energy in ωB97M-V, the main method, less 8 kJ/mol for each bound water, which is our estimate of its gain from outer waters. The lowest was given outer waters, as were any close second and any likely form with one or two more bound waters, which may last only among outer ones. The lowest of those was then taken, by that method and the potential's vibrations, or by DFT's own where those were in doubt. It's used in every method. The model with no outer waters uses the form from which that cluster was begun, which needn't be its own lowest. Except under its clusters, a species is described below as it is with no outer waters.", "outer_waters": "The learned potential searched about 250 arrangements of the outer waters on that form, and B3LYP-D4 relaxed the whole of the likeliest cluster in which the solute keeps its protons and ligands. Its vibrations are from one-sided differences of DFT's forces, less the potential's estimate of their anharmonic error. A solute X has the chemical potential of X(H₂O)₁₂, less that of (H₂O)₁₂ at a twelfth of the liquid's concentration. One minimum so stands for the liquid's many arrangements. Bound waters may come off as it relaxes, which leaves more than 12 outer ones, and those further ones are subtracted at water's own chemical potential. The solute's conformation isn't searched again among the waters, so it may keep an inner hydrogen bond that they would really open. A free ligand, or an ion with only water's ligands, usually has the mean of two or three independent searches. Any CCSD(T) value with outer waters is ωB97M-V's, plus what CCSD(T) changes in the reaction without them, in which each proton is for this counted as H₃O⁺ less H₂O. There is none if a species has another form among the waters.", "free_energies": "All methods share the terms for nuclear motion: a rigid rotor with B3LYP-D4's unscaled harmonic vibrations, from differences of its forces, with Grimme's free-rotor entropy for modes under about 100 cm⁻¹. Small imaginary wavenumbers, which waters' nearly free turns often give, count as real. The terms include the spin's multiplicity and the symmetry number, which for a complex and its clusters is that of its donors on the nearest ideal polyhedron, halved if it's chiral and its ligand isn't. A linear complex has the whole molecule's, if that is larger. Other forms, conformers and orbital degeneracy aren't counted. Solutes are at 1 mol/L, and water is the pure liquid.", "stand_ins": "So it searched again, with a closed-shell element standing in for the centre, for the forms and outer waters of [TaO(OH)₄(H₂O)]⁻, and for the forms and outer waters of [Ta(O₂)(OH)₄(H₂O)]⁻. DFT relaxed both results with the real element, and the second was taken if it was clearly lower or a new form.", "energies": "Final energies are single points by PySCF, in the def2-TZVPD basis with density fitting, in SMD's continuum of water at 25 °C, with SMD18's radii for Br and I and at least 2 Å for each metal. Elements past Kr have def2's scalar-relativistic core potentials, and there is no other relativity, no spin–orbit coupling and no counterpoise correction. The second continuum is C-PCM, with 1.2 times the van der Waals radii (1.32 Å for H, and at least 2.4 Å for metals) and no surface tensions. The values in a vacuum are on the same structures. There most ions with two or more negative charges don't bind their last electrons, which only the basis holds in. CCSD(T) is a composite estimate of its basis limit in a vacuum, with ωB97M-V's solvation energy added: Hartree–Fock in quadruple zeta, MP2's correlation extrapolated from triple and quadruple zeta (both by PySCF), and Psi4's DLPNO-CCSD(T) less its local MP2 in triple zeta, with its normal cut-offs, but for a tight one on pairs and looser ones on triples. The bases are jun-cc-pV(n+d)Z for H, B to F and Al to Cl, cc-pwCVnZ for the d block, and aug-cc-pwCVnZ less its highest diffuse shell for the heavier p block, with core potentials from Cu on. The d block's outer cores and the heavier p block's d shells are correlated, and other cores are frozen. On 14 small reactions of ours, the local approximation was 0.014 eV (0.6% of their mean size) from canonical CCSD(T) on average, and at most 0.04 eV (3%), and bound every complex a little too weakly. The local approximation can err more for a metal's oxo ions than for other species. On seven such reactions it was within 0.04 eV of canonical CCSD(T) for four, and off by 1.0, 2.2 and 2.3 powers of ten for the rest, the last being for HMnO₄'s pKa with no outer waters, which it puts at −2.0 against the canonical −4.3 (about 50% off).", "water": "With outer waters, a water molecule's chemical potential is the step from (H₂O)₁₂ to (H₂O)₁₃, by the means of about 16 searches of each. Without them, it's that of one molecule in the continuum, at 55.34 mol/L.", "properties": "Charges, spins and Wiberg's bond orders are of ωB97M-V's orbitals in SMD, in intrinsic atomic orbitals that are built on the free atoms' Hartree–Fock orbitals. The frontier levels are that calculation's too, where the lowest empty one is often a diffuse state, and the dipole is about the centre of mass.", "tests": "Of 464 species that were searched again with twice the starts, 13 came out over 14 kJ/mol lower with outer waters, which is 2.5 powers of ten in a constant, and 13 as much higher. The largest fall was 25 kJ/mol. Of 925 searches of outer waters on ions that had several, 1 ended over 25 kJ/mol above their middle one, or the lower of two. Such a stray is left out, but wouldn't be noticed in a complex with a ligand, which nearly always has only one. In 189 reactions with no outer waters, ωB97M-V/def2-QZVPPD was 2.9 kJ/mol from the main method on average (4.2% of their free energies' mean size). In 189 reactions with no outer waters, ωB97M-V by Psi4 was 0.9 kJ/mol from the main method on average (1.3% of their free energies' mean size).", "runs": "The runs below include those on rival forms, whose warnings needn't apply to the forms that are used."}, "results": [{"model": "with 12 outer waters", "equation": "[TaO(OH)₄(H₂O)]⁻ + H₂O₂ ⇌ [Ta(O₂)(OH)₄(H₂O)]⁻ + H₂O", "known_error": "We found too few measured constants of this sort to check it. As a rough guide, this is the check of our binding constants. Against 553 binding constants that were measured, or follow from measured constants, ωB97M-V's values with 12 outer waters were 2.5 powers of ten off on average (50% of their mean size), with a mean error of +1.8.", "scatter": "Independent searches of one solute's outer waters scatter by about 6 kJ/mol, which here is a standard deviation of about 1.4 in the value.", "log₁₀ K of exchange": {"ωB97M-V": 6.3, "PBE0-D3(BJ)": 6.7, "r²SCAN-D4": 7.4, "CCSD(T)": 6.2}, "agreement": "The 4 methods agree in sign, and span 1.2, or 19% of ωB97M-V's value. They share the structures and the model of the water, whose errors aren't in that spread."}, {"model": "with no outer waters", "equation": "[TaO(OH)₄(H₂O)]⁻ + H₂O₂ ⇌ [Ta(O₂)(OH)₄(H₂O)]⁻ + H₂O", "known_error": "We found too few measured constants of this sort to check it. As a rough guide, this is the check of our binding constants. Against 553 binding constants that were measured, or follow from measured constants, ωB97M-V's values with no outer waters were 9.3 powers of ten off on average (185% of their mean size), with a mean error of +9.3.", "log₁₀ K of exchange": {"ωB97M-V": 5.7, "PBE0-D3(BJ)": 5.3, "r²SCAN-D4": 7.4, "LC-ωPBE-D3(BJ)": 5.4, "CCSD(T)": 5.6}, "agreement": "The 5 methods agree in sign, and span 2.1, or 37% of ωB97M-V's value. They share the structures and the model of the water, whose errors aren't in that spread.", "in_another_continuum": {"ωB97M-V in C-PCM": 5.9}}], "free_energy's_parts_kJ_per_mol": {"ωB97M-V energy in a vacuum": -45.1, "ωB97M-V SMD solvation": -2.3, "B3LYP-D4 nuclear motion, with spin and symmetry": 14.7, "total with no outer waters": -32.7, "ωB97M-V change to the model with outer waters": -3.5, "total with 12 outer waters": -36.2}, "species": [{"species": "[TaO(OH)₄(H₂O)]⁻", "spin": "singlet", "coordination_number": 6, "shape": "distorted octahedral", "opposite_each_other": ["H₂O and O", "OH and OH", "OH and OH"], "bonds_to_the_centre": [{"donor": "O", "B3LYP-D4_lengths_Å": [1.787], "ωB97M-V_bond_orders": [1.6]}, {"donor": "OH", "B3LYP-D4_lengths_Å": [1.994, 2.007, 2.034, 2.035], "ωB97M-V_bond_orders": [0.76, 0.73, 0.65, 0.65]}, {"donor": "H₂O", "B3LYP-D4_lengths_Å": [2.523], "ωB97M-V_bond_orders": [0.16]}], "ωB97M-V_charges_e": {"Ta": 1.88, "H₂O": 0.1, "OH, on average": -0.53, "O": -0.88}, "most_positive_proton": {"on": "O", "ωB97M-V_charge_e": 0.424, "B3LYP-D4_bond_length_Å": 0.97}, "ωB97M-V_levels_eV": {"highest filled": -10.027, "lowest empty": 0.773}, "ωB97M-V_dipole_D": 13.28, "ωB97M-V_SMD_solvation_energy_kJ_per_mol": -378.6, "CCSD_T1_diagnostic": 0.0188, "B3LYP-D4_zero_point_energy_kJ_per_mol": 201.5, "symmetry_number": 4, "searched": {"relaxations by the learned potential": 528, "constitutions ranked by DFT": 20, "forms that DFT began to relax": 14}, "other_forms": [{"form": "[Ta(OH)₆]⁻", "spin": "singlet", "shape": "octahedral", "donors": {"OH": 6}, "free_energy_above_it_with_no_outer_waters_kJ_per_mol": {"ωB97M-V": -2.2, "PBE0-D3(BJ)": 0.2, "r²SCAN-D4": -2.7, "LC-ωPBE-D3(BJ)": -3.8}}, {"form": "[TaO(OH)₄]⁻", "spin": "singlet", "shape": "trigonal bipyramidal", "donors": {"OH": 4, "O": 1}, "free_energy_above_it_with_no_outer_waters_kJ_per_mol": {"ωB97M-V": -0.4, "PBE0-D3(BJ)": -6.9, "r²SCAN-D4": -1.3, "LC-ωPBE-D3(BJ)": -3.8}}], "forms_compared_with_outer_waters": {"about": "Each is from its own search, and as DFT left it. Their free energies are by ωB97M-V and the learned potential's vibrations, and are unsure by about 10 kJ/mol. ", "forms": [{"form": "[TaO(OH)₄(H₂O)]⁻", "spin": "singlet", "shape": "octahedral", "donors": {"H₂O": 1, "OH": 4, "O": 1}, "free_energy_kJ_per_mol": 0}, {"form": "[Ta(OH)₆]⁻", "spin": "singlet", "shape": "octahedral", "donors": {"OH": 6}, "free_energy_kJ_per_mol": 18}]}, "its_clusters_with_outer_waters": [{"hydrogen_bonds_given_to_the_outer_waters": 6, "hydrogen_bonds_taken_from_them": 7, "ωB97M-V_charge_on_them_e": -0.27, "B3LYP-D4_bonds_to_the_centre_Å": {"O": [1.789], "OH": [1.971, 2.011, 2.039, 2.081], "H₂O": [2.426]}, "ωB97M-V_chemical_potential_less_that_with_no_outer_waters_kJ_per_mol": -10.8}, {"hydrogen_bonds_given_to_the_outer_waters": 4, "hydrogen_bonds_taken_from_them": 7, "ωB97M-V_charge_on_them_e": -0.29, "B3LYP-D4_bonds_to_the_centre_Å": {"O": [1.802], "OH": [1.969, 2.004, 2.025, 2.089], "H₂O": [2.365]}, "ωB97M-V_chemical_potential_less_that_with_no_outer_waters_kJ_per_mol": -11.0}]}, {"species": "H₂O₂", "spin": "singlet", "the_ligands'_movable_protons_are_on": {"O": 2}, "most_positive_proton": {"on": "O", "ωB97M-V_charge_e": 0.427, "B3LYP-D4_bond_length_Å": 0.975}, "ωB97M-V_most_negative_donor's_charge_e": -0.43, "ωB97M-V_levels_eV": {"highest filled": -11.226, "lowest empty": 1.436}, "ωB97M-V_dipole_D": 2.77, "ωB97M-V_SMD_solvation_energy_kJ_per_mol": -37.8, "CCSD_T1_diagnostic": 0.012, "B3LYP-D4_zero_point_energy_kJ_per_mol": 68.7, "symmetry_number": 2, "searched": {"relaxations by the learned potential": 88, "constitutions ranked by DFT": 1, "forms that DFT began to relax": 1}, "its_clusters_with_outer_waters": [{"hydrogen_bonds_given_to_the_outer_waters": 2, "hydrogen_bonds_taken_from_them": 3, "ωB97M-V_charge_on_them_e": 0.06, "ωB97M-V_chemical_potential_less_that_with_no_outer_waters_kJ_per_mol": 17.4}, {"hydrogen_bonds_given_to_the_outer_waters": 2, "hydrogen_bonds_taken_from_them": 3, "ωB97M-V_charge_on_them_e": 0.05, "ωB97M-V_chemical_potential_less_that_with_no_outer_waters_kJ_per_mol": 14.0}, {"hydrogen_bonds_given_to_the_outer_waters": 2, "hydrogen_bonds_taken_from_them": 3, "ωB97M-V_charge_on_them_e": 0.04, "ωB97M-V_chemical_potential_less_that_with_no_outer_waters_kJ_per_mol": 11.1}]}, {"species": "[Ta(O₂)(OH)₄(H₂O)]⁻", "spin": "singlet", "coordination_number": 7, "shape": "distorted pentagonal bipyramidal", "opposite_each_other": ["H₂O and OH", "O of O₂ and OH", "O of O₂ and OH", "OH and OH"], "bonds_to_the_centre": [{"donor": "O of O₂", "B3LYP-D4_lengths_Å": [2.01, 2.013], "ωB97M-V_bond_orders": [0.69, 0.68]}, {"donor": "OH", "B3LYP-D4_lengths_Å": [2.001, 2.003, 2.004, 2.038], "ωB97M-V_bond_orders": [0.76, 0.73, 0.73, 0.68]}, {"donor": "H₂O", "B3LYP-D4_lengths_Å": [2.335], "ωB97M-V_bond_orders": [0.26]}], "ωB97M-V_charges_e": {"Ta": 1.93, "O₂": -1.06, "OH, on average": -0.51, "H₂O": 0.17}, "most_positive_proton": {"on": "O", "ωB97M-V_charge_e": 0.433, "B3LYP-D4_bond_length_Å": 0.972}, "ωB97M-V_levels_eV": {"highest filled": -9.012, "lowest empty": 0.773}, "ωB97M-V_dipole_D": 14.29, "ωB97M-V_SMD_solvation_energy_kJ_per_mol": -387.9, "CCSD_T1_diagnostic": 0.0193, "B3LYP-D4_zero_point_energy_kJ_per_mol": 213.4, "symmetry_number": 1, "searched": {"relaxations by the learned potential": 792, "constitutions ranked by DFT": 90, "forms that DFT began to relax": 19}, "other_forms": [{"form": "[Ta(O₂)(OH)₄]⁻", "spin": "singlet", "shape": "trigonal prismatic", "donors": {"O of O₂": 2, "OH": 4}, "free_energy_above_it_with_no_outer_waters_kJ_per_mol": {"ωB97M-V": -2.6, "PBE0-D3(BJ)": -9.4, "r²SCAN-D4": -3.7, "LC-ωPBE-D3(BJ)": -6.0}}, {"form": "[TaO(O₂)(OH)₂(H₂O)]⁻", "spin": "singlet", "shape": "octahedral", "donors": {"O of O₂": 2, "OH": 2, "O": 1, "H₂O": 1}, "free_energy_above_it_with_no_outer_waters_kJ_per_mol": {"ωB97M-V": 10.4, "PBE0-D3(BJ)": 3.2, "r²SCAN-D4": 11.6, "LC-ωPBE-D3(BJ)": 9.8}}], "B3LYP-D4_harmonic_wavenumbers_cm⁻¹": "98 106 134 147 161 179 195 218 222 239 253 265 281 297 306 410 454 468 490 494 510 528 596 600 625 627 682 783 909 1567 3740 3792 3817 3819 3829 3830", "B3LYP-D4_atoms_Å": "Ta 0.000 0.000 0.000; O 1.767 0.945 0.155; O 1.804 -0.379 0.810; O -0.659 1.112 1.530; O -1.945 -0.289 -0.537; O -0.289 -1.821 0.777; O 0.517 -0.522 -1.864; O -0.374 2.025 -1.101; H -1.612 1.162 1.690; H -2.377 0.420 -1.034; H -1.194 -2.125 0.610; H -0.175 -0.837 -2.462; H -1.074 2.568 -0.703; H -0.612 1.930 -2.038", "forms_compared_with_outer_waters": {"about": "Each is from its own search, and as DFT left it. Their free energies are by ωB97M-V and the learned potential's vibrations, and are unsure by about 10 kJ/mol. ", "forms": [{"form": "[Ta(O₂)(OH)₄(H₂O)]⁻", "spin": "singlet", "shape": "pentagonal bipyramidal", "donors": {"O of O₂": 2, "OH": 4, "H₂O": 1}, "free_energy_kJ_per_mol": 0}, {"form": "[Ta(O₂)(OH)₄]⁻", "spin": "singlet", "shape": "trigonal prismatic", "donors": {"O of O₂": 2, "OH": 4}, "free_energy_kJ_per_mol": 17}]}, "its_clusters_with_outer_waters": [{"hydrogen_bonds_given_to_the_outer_waters": 5, "hydrogen_bonds_taken_from_them": 7, "ωB97M-V_charge_on_them_e": -0.28, "B3LYP-D4_bonds_to_the_centre_Å": {"O of O₂": [2.0, 2.01], "OH": [1.984, 2.002, 2.033, 2.09], "H₂O": [2.252]}, "ωB97M-V_chemical_potential_less_that_with_no_outer_waters_kJ_per_mol": -9.2}], "the_first_cluster's_B3LYP-D4_atoms_Å": "Ta 0.000 0.000 0.000; O 1.885 0.482 0.465; O 1.537 -0.858 0.971; O -0.727 0.959 1.600; O -1.875 0.279 -0.880; O -0.797 -1.762 0.444; O 0.624 -0.568 -1.850; O 0.155 2.068 -0.878; H -1.692 0.942 1.727; H -1.909 1.153 -1.298; H -1.652 -2.056 0.056; H -0.051 -0.963 -2.431; H 0.403 2.846 -0.289; H 0.753 2.101 -1.666; O -3.636 0.493 1.115; H -3.050 0.421 0.309; H -4.099 1.339 1.020; O 1.784 1.592 -3.006; H 1.399 1.786 -3.874; H 1.428 0.702 -2.756; O 0.788 4.177 0.591; H 0.585 3.895 1.512; H 1.773 4.229 0.571; O 0.257 -3.718 1.979; H -0.450 -4.374 2.070; H -0.137 -3.002 1.414; O 2.897 2.001 2.467; H 2.551 1.404 1.756; H 2.075 2.380 2.854; O -5.197 -1.690 0.551; H -4.718 -0.856 0.787; H -5.912 -1.411 -0.041; O -2.058 -1.486 -2.875; H -2.078 -0.766 -2.185; H -2.532 -1.128 -3.640; O 2.980 -1.969 -2.042; H 2.131 -1.468 -1.974; H 3.280 -1.814 -2.949; O 3.568 4.080 0.787; H 3.988 3.699 0.001; H 3.450 3.319 1.407; O 0.351 2.931 3.024; H -0.112 2.173 2.570; H -0.161 3.136 3.820; O -3.057 -2.955 -0.691; H -2.899 -2.547 -1.568; H -3.862 -2.516 -0.331; O 4.286 0.494 4.309; H 4.850 1.118 4.790; H 3.793 1.053 3.660"}], "run_times": ["a search by a learned potential (OrbMol-v2, with a cheap continuum), with single points by B3LYP-D4 in C-PCM water in PySCF, 4 runs (3 to 17 atoms): 18 to 181 s each on 8 vCPUs (AMD EPYC, Intel Xeon).", "relaxation of the likeliest forms by B3LYP-D4 in C-PCM water, in PySCF, 8 runs (11 to 14 atoms): 55 to 418 s each on 8 vCPUs (AMD EPYC, Intel Xeon).", "a search by a learned potential (OrbMol-v2, with a cheap continuum), with single points and forces by B3LYP-D4 in C-PCM water in PySCF, 3 runs (16 to 17 atoms): 181 to 341 s each on 8 vCPUs (AMD EPYC, Intel Xeon).", "a search by a learned potential (OrbMol-v2, with a cheap continuum and a closed-shell stand-in for the centre), with single points by B3LYP-D4 in C-PCM water in PySCF, 2 runs (13 to 17 atoms): 87 to 91 s each on 8 vCPUs (AMD EPYC, Intel Xeon).", "a search by a learned potential (OrbMol-v2, with a cheap continuum and a closed-shell stand-in for the centre), with single points and forces by B3LYP-D4 in C-PCM water in PySCF, 3 runs (16 to 17 atoms): 122 to 281 s each on 8 vCPUs (AMD EPYC, Intel Xeon).", "relaxation of the likeliest forms by B3LYP-D4 in C-PCM water, in PySCF, 3 runs (3 to 7 atoms): 17 to 40 s each on 4 vCPUs (AMD EPYC).", "vibrations by B3LYP-D4 in C-PCM water, in PySCF, 5 runs (3 to 11 atoms): 5 to 292 s each on 4 vCPUs (AMD EPYC, Intel Xeon).", "def2-TZVPD single points in PySCF, in four functionals in SMD water, and in ωB97M-V also in C-PCM and a vacuum, 16 runs (3 to 14 atoms): 11 to 372 s each on 4 vCPUs (AMD EPYC, Intel Xeon).", "vibrations by B3LYP-D4 in C-PCM water, in PySCF, 3 runs (13 to 14 atoms): 170 to 187 s each on 16 vCPUs (AMD EPYC, Intel Xeon).", "a search for forms with more bound waters by a learned potential (OrbMol-v2, with a cheap continuum), with single points by B3LYP-D4 in C-PCM water in PySCF (16 atoms): 44 s on 8 vCPUs (AMD EPYC).", "a search of outer waters by a learned potential (OrbMol-v2, with a cheap continuum), 9 runs (40 to 50 atoms): 566 to 1,144 s each on 32 vCPUs (AMD EPYC, Intel Xeon).", "relaxation with outer waters by B3LYP-D4 in C-PCM water, in PySCF, 15 runs (40 to 50 atoms): 251 to 1,377 s each on 16 vCPUs (AMD EPYC, Intel Xeon).", "a search of outer waters by a learned potential (OrbMol-v2, with a cheap continuum), with a closed-shell stand-in for the centre, 6 runs (47 to 50 atoms): 1,061 to 1,327 s each on 32 vCPUs (AMD EPYC).", "def2-TZVPD single points in PySCF, in three functionals in SMD water, 6 runs (47 to 50 atoms): 941 to 1,106 s each on 16 vCPUs (AMD EPYC, Intel Xeon).", "vibrations with outer waters by B3LYP-D4 in C-PCM water, in PySCF, 9 runs (40 to 50 atoms): 796 to 2,093 s each on 32 vCPUs (AMD EPYC).", "def2-TZVPD single points in PySCF, in three functionals in SMD water, 3 runs (40 atoms): 822 to 1,223 s each on 8 vCPUs (AMD EPYC)."]}